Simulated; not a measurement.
{"reaction": "TaF4(NMe2) → TaHF4 + MeN=CH2", "what": "β-Hydride elimination from NMe2 in (dimethylamido)tetrafluorotantalum, in the gas", "ligands": {"NMe2": "dimethylamido"}, "about": "Each species is calculated as one uncharged molecule in vacuum, in its lowest form found, whatever its form in a real solid, liquid or vapour. Molecules are chosen to fill series, and some have never been made.", "series": ["β-Hydride elimination from X in TaF4X, in the gas", "β-Hydride elimination from NMe2 in Ta(NMe2)Z4, in the gas"], "method": {"program": "The DFT code, in Gaussian basis sets, with all electrons and scalar relativity (X2C).", "structures": "Shapes, conformers and spins were searched with the learned potential OrbMol-v2. The lowest few of each spin were then relaxed in PBE0-D3(BJ), which also gave the harmonic vibrations. That used x2c-TZVPPall on C and H, and the energies' basis on other atoms.", "energies": "Single points on those structures, each with a search for lower electronic states, in x2c-TZVPPall (quadruple zeta from K on) with added diffuse functions, and with no counterpoise correction. Open shells are unrestricted, and so is a singlet where that lowers it. Each species has the spin that is lowest in ωB97M-V, which is the main method. ωB97M(2) is a double hybrid.", "CCSD(T)": "On restricted Hartree–Fock orbitals, in x2c-TZVPPall, plus MP2's change on going to x2c-QZVPPall with added diffuse functions. Hf to Hg instead have cc-pwCVTZ-PP and cc-pwCVQZ-PP, with core potentials. The valence is correlated, with any shells just under it, and the rest is frozen. It isn't extrapolated to a complete basis.", "thermal_terms": "An ideal gas at 1 bar, of rigid rotors with PBE0-D3(BJ)'s unscaled harmonic vibrations. The entropy of modes under about 100 cm⁻¹ is damped by Grimme's formula. Only one conformer counts, so entropies and free energies of floppy molecules are rough. All the methods share these terms, and the spin–orbit shift.", "charges_and_bond_orders": "Intrinsic charges and spin populations come from the DFT code's own form of intrinsic atomic orbitals, and bond orders are Wiberg–Mayer indices in similar orbitals.", "spin_orbit_coupling": "Its shift is that of self-consistent two-component PBE0, in a triple-zeta basis with spin–orbit core potentials on heavy atoms. A light degenerate radical has its first-order lowering instead, and a free F, Cl or Br atom has its hydride's shift plus that lowering (an atom's from the DFT code's built-in PBE atom)."}, "check_against_measurements": "This kind of step is unchecked, as the check had no such case. On 16 measured enthalpies of reductive elimination (of H2, CH4, SiH4 or a halogen, mostly from groups 13 and 14), ωB97M-V is off by a mean of 11 kJ/mol (3.7%), and passes the marks that were set beforehand.", "check_of_the_search": "Of 139 random reactions that were searched again, with 2.5 times the effort and other random starts, 0 of 263 species and 2 of 32 saddles came out over 4 kJ/mol lower. The largest fall in a barrier was 41 kJ/mol (13%). The reaction enthalpies moved by a mean of 0.1 kJ/mol (0.04%). That leaves out 1 whose repeat hadn't ended.", "products_less_reactants": {"enthalpy_at_298_K_kJ_per_mol": {"ωB97M-V": 213.1, "PBE0-D3(BJ)": 222.1, "r²SCAN-D4": 220.3, "ωB97M(2)": 221.2, "CCSD(T)": 218.8}, "agreement": "The 5 values agree on its sign. They span 9 kJ/mol, or 4% of ωB97M-V's.", "its_parts_kJ_per_mol": {"ωB97M-V electronic energy": 230.9, "spin–orbit shift": -0.3, "PBE0-D3(BJ) zero-point energy": -17.8, "heating to 298 K": 0.3}, "PBE0-D3(BJ)_entropy_at_298_K_J_per_mol_K": 171, "ωB97M-V_Gibbs_energy_at_1_bar_kJ_per_mol": {"298 K": 162, "500 K": 126, "700 K": 90}, "D3(BJ)_dispersion's_part_of_PBE0's_value_kJ_per_mol": 11.7}, "barrier": {"path": "One step, in the reactant's spin, in which a hydrogen moves from the ligand's β carbon to the centre, through a four-membered ring. No other mechanism was searched, and one may be faster.", "search": "It's the lowest found in 16 tries with the learned potential OrbMol-v2, refined in PBE0-D3(BJ). Only the potential's own saddle, which lies close by, was followed downhill to both sides.", "check_against_measurements": "This reaction counts as unchecked, as the check had too few cases like it. A check on 9 measured activation energies (of β-hydride elimination from alkyls of B, Al and Ga, and of the decay of SiH4, Si2H6 and GeH4) missed its marks, as only 5 gave a saddle in PBE0. With ωB97M-V added for such saddles, 9 of the same cases give one, and ωB97M-V is off by a mean of 10 kJ/mol (6.3%), and most on Si2H6, whose saddle lies under its products. Its changes between like molecules are 83% off, and too few are clear for a verdict.", "notes": ["In enthalpy the saddle lies below the separate products, so parting those takes more than this barrier."], "from_the_separate_reactants_to_the_saddle_without_tunnelling": {"enthalpy_at_298_K_kJ_per_mol": {"ωB97M-V": 184.2, "PBE0-D3(BJ)": 191.8, "r²SCAN-D4": 182.8, "ωB97M(2)": 187.5, "CCSD(T)": 188.2}, "agreement": "The 5 values agree on its sign. They span 9 kJ/mol, or 5% of ωB97M-V's.", "its_parts_kJ_per_mol": {"ωB97M-V electronic energy": 198.7, "spin–orbit shift": 0.3, "PBE0-D3(BJ) zero-point energy": -13.3, "heating to 298 K": -1.5}, "PBE0-D3(BJ)_entropy_at_298_K_J_per_mol_K": 1, "ωB97M-V_Gibbs_energy_at_1_bar_kJ_per_mol": {"298 K": 184, "500 K": 184, "700 K": 184}, "D3(BJ)_dispersion's_part_of_PBE0's_value_kJ_per_mol": -1.1}, "saddle_in_PBE0-D3(BJ)": {"imaginary_wavenumber_cm⁻¹": 315, "breaking": [{"bond": "C–H", "length_Å": 1.908, "order": 0.19}, {"bond": "Ta–N", "length_Å": 2.249, "order": 0.43}], "forming": [{"bond": "Ta–H", "length_Å": 1.844, "order": 0.58}], "moving_hydrogen's_intrinsic_charge_e": -0.25, "centre's_intrinsic_charge_e": 2.02, "atoms_Å": "Ta 0.000 0.000 0.000; F 0.810 -1.676 -0.212; F -1.222 1.357 0.444; F 0.605 0.913 -1.529; F 1.215 0.511 1.304; C -2.380 0.310 -2.082; N -1.525 -0.708 -1.494; C -2.048 -1.556 -0.669; H -1.865 1.268 -2.108; H -2.594 0.022 -3.113; H -3.323 0.422 -1.537; H -1.251 -0.959 0.958; H -3.104 -1.515 -0.387; H -1.496 -2.451 -0.408"}}, "rates": {"method": "Transition-state theory for this one path, with no tunnelling or recrossing. It's capped where the step or its reverse would outrun the collisions of hard spheres 5 Å across. It's the forward rate alone, in the high-pressure limit, so a small molecule at a reactor's pressure can be far slower, and a surface far faster. The rates aren't checked against measurements, and an error of 10 kJ/mol changes one 8-fold at 300 °C. The methods share their entropies, whose error can be tenfold too, and isn't in the spread.", "200 °C": {"log10_of_the_rate_per_s": {"ωB97M-V": -7.3, "PBE0-D3(BJ)": -8.1, "r²SCAN-D4": -7.1, "ωB97M(2)": -7.7, "CCSD(T)": -7.7}, "spread_across_methods_in_powers_of_ten": 1.0, "in_ωB97M-V": {"set_by": "the saddle", "ΔH_kJ_per_mol": 183, "log10_of_the_prefactor_of_exp(−ΔH/RT)_per_s": 13.0}}, "300 °C": {"log10_of_the_rate_per_s": {"ωB97M-V": -3.7, "PBE0-D3(BJ)": -4.4, "r²SCAN-D4": -3.5, "ωB97M(2)": -4.0, "CCSD(T)": -4.0}, "spread_across_methods_in_powers_of_ten": 0.8, "in_ωB97M-V": {"set_by": "the saddle", "ΔH_kJ_per_mol": 183, "log10_of_the_prefactor_of_exp(−ΔH/RT)_per_s": 13.0}}, "400 °C": {"log10_of_the_rate_per_s": {"ωB97M-V": -1.1, "PBE0-D3(BJ)": -1.7, "r²SCAN-D4": -1.0, "ωB97M(2)": -1.4, "CCSD(T)": -1.4}, "spread_across_methods_in_powers_of_ten": 0.7, "in_ωB97M-V": {"set_by": "the saddle", "ΔH_kJ_per_mol": 183, "log10_of_the_prefactor_of_exp(−ΔH/RT)_per_s": 13.1}}}, "species": [{"species": "TaF4(NMe2)", "name": "(dimethylamido)tetrafluorotantalum", "formula": "C2H6F4NTa", "spin": "singlet", "starts_relaxed": {"by the learned potential": 24, "by DFT, until clearly higher": 1}, "in_PBE0-D3(BJ)": {"bonds_to_the_centre": [{"ligand": "F", "count": 2, "distances_Å": {"Ta–F": 1.881}, "bond_order": 0.79, "relaxed_force_constant_N_per_m": 421, "ligand's_intrinsic_charge_e": -0.48}, {"ligand": "F", "count": 2, "distances_Å": {"Ta–F": 1.869}, "bond_order": 0.78, "relaxed_force_constant_N_per_m": 430, "ligand's_intrinsic_charge_e": -0.48}, {"ligand": "NMe2", "count": 1, "distances_Å": {"Ta–N": 1.937}, "bond_order": 1.12, "relaxed_force_constant_N_per_m": 398, "ligand's_intrinsic_charge_e": -0.16}], "angles_degrees": {"F–Ta–F": [89, 130, 174], "F–Ta–N": [93, 115]}, "centre's_charge_e": {"intrinsic": 2.1, "Bader": 3.11}, "dipole_moment_D": 3.68, "highest_filled_level_eV": -7.88, "orbital_gap_eV": 5.75, "zero_point_energy_kJ_per_mol": 240.1, "entropy_at_298_K_J_per_mol_K": 429, "strongest_harmonic_infrared_bands_[cm⁻¹,km/mol]": [[640, 241], [671, 181], [697, 90], [1016, 141], [3026, 106]], "atoms_Å": "Ta 0.000 0.000 0.000; F 0.525 -1.688 0.644; F -0.339 1.752 -0.594; F 1.282 -0.161 -1.351; F 0.165 0.665 1.739; C -2.793 0.208 -1.114; N -1.773 -0.616 -0.476; C -2.270 -1.967 -0.244; H -2.432 1.218 -1.288; H -3.081 -0.234 -2.073; H -3.684 0.255 -0.480; H -3.155 -1.933 0.399; H -2.559 -2.425 -1.195; H -1.516 -2.589 0.229"}}, {"species": "TaHF4", "name": "tetrafluorohydridotantalum", "formula": "HF4Ta", "spin": "singlet", "starts_relaxed": {"by the learned potential": 16, "by DFT, until clearly higher": 3}, "in_PBE0-D3(BJ)": {"bonds_to_the_centre": [{"ligand": "H", "count": 1, "distances_Å": {"Ta–H": 1.739}, "bond_order": 0.87, "relaxed_force_constant_N_per_m": 226, "ligand's_intrinsic_charge_e": -0.2}, {"ligand": "F", "count": 2, "distances_Å": {"Ta–F": 1.866}, "bond_order": 0.83, "relaxed_force_constant_N_per_m": 464, "ligand's_intrinsic_charge_e": -0.46}, {"ligand": "F", "count": 2, "distances_Å": {"Ta–F": 1.841}, "bond_order": 0.87, "relaxed_force_constant_N_per_m": 496, "ligand's_intrinsic_charge_e": -0.44}], "angles_degrees": {"F–Ta–F": [93, 126, 166], "F–Ta–H": [83, 117]}, "centre's_charge_e": {"intrinsic": 2.01, "Bader": 3.01}, "dipole_moment_D": 0.17, "highest_filled_level_eV": -10.06, "orbital_gap_eV": 7.68, "zero_point_energy_kJ_per_mol": 43.2, "entropy_at_298_K_J_per_mol_K": 340, "strongest_harmonic_infrared_bands_[cm⁻¹,km/mol]": [[223, 20], [669, 298], [733, 31], [757, 193], [1976, 124]], "atoms_Å": "Ta 0.000 0.000 0.000; H -0.518 0.851 -1.426; F -0.108 1.696 0.771; F -1.320 -0.689 1.082; F 1.815 -0.125 0.281; F -0.030 -1.471 -1.148"}}, {"species": "MeN=CH2", "name": "N-methylmethanimine", "formula": "C2H5N", "smiles": "C=NC", "spin": "singlet"}], "run_times": ["search over shapes, conformers and spins, with the learned potential OrbMol-v2, 3 runs (6 to 14 atoms): 14 to 38 s each on 4 vCPUs (AMD EPYC, Intel Xeon).", "PBE0-D3(BJ) relaxations and vibrations, in the DFT code (14 atoms): 228 s on 8 vCPUs (AMD EPYC).", "single points in four functionals, with PBE0's charges and bond orders, in the DFT code, 2 runs (14 atoms): 131 to 143 s each on 8 vCPUs (AMD EPYC).", "PBE0-D3(BJ) relaxations and vibrations, in the DFT code, 2 runs (6 to 8 atoms): 34 to 268 s each on 4 vCPUs (AMD EPYC).", "single points in four functionals, with PBE0's charges and bond orders, in the DFT code, 2 runs (6 to 8 atoms): 23 to 64 s each on 4 vCPUs (AMD EPYC).", "PBE0 single points without and with spin–orbit coupling, in the DFT code, 2 runs (14 atoms): 11 to 12 s each on 8 vCPUs (AMD EPYC).", "CCSD(T) in a triple-zeta basis, and MP2 in a quadruple-zeta one, in the DFT code, 2 runs (14 atoms): 412 to 435 s each on 16 vCPUs (AMD EPYC).", "PBE0 single points without and with spin–orbit coupling, in the DFT code, 2 runs (6 to 8 atoms): 4 to 9 s each on 4 vCPUs (AMD EPYC).", "CCSD(T) in a triple-zeta basis, and MP2 in a quadruple-zeta one, in the DFT code, 2 runs (6 to 8 atoms): 6 to 41 s each on 8 vCPUs (AMD EPYC).", "search for the saddle point, with the learned potential OrbMol-v2 (14 atoms): 178 s on 4 vCPUs (AMD EPYC).", "PBE0-D3(BJ) saddle search and vibrations, in the DFT code (14 atoms): 185 s on 8 vCPUs (AMD EPYC)."]}